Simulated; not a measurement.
{"series": "A vacancy of N, in a stack of monoclinic HfO₂(010) between TiN(001) electrodes with 3.7 more O per nm², by its depth", "what_changes": "its depth", "about": "These values are gathered from the members' own records, and the series may have further members that aren't given here. A pair of members is compared in the methods that have both. The methods disagree on it if two put it in opposite orders, each by more than any stated margin, and it's otherwise too close to tell if one is within that margin. Signs are counted likewise. A percentage is null where the mean size is within the margin. Agreement between methods doesn't show that they're right.", "quantities": [{"quantity": "the formation energy at the electrode's Fermi level, with atoms from their elements, in eV", "methods_and_checks": ["Plane-wave PAW DFT, with waves that fade out about a cutoff of 510 eV and end at 561, a shifted 2×2×1 k-mesh and 0.2 eV of Gaussian smearing, extrapolated to none. The meta-GGA r²SCAN relaxed all the atoms, and so did the screened hybrid HSE06 for a defect that was put over 3.5 Å into the oxide. The other values, with the meta-GGA LAK's and the GGA PBEsol's, are single points on r²SCAN's structures. Each functional's last run had a search for lower electronic states, and a free spin unless a note says otherwise. A hybrid gives the oxide the widest gap of these, and is the least suited to the metal. Against 10 measured barriers for electrons, in stacks with stoichiometric interfaces, HSE06 was 1.34 eV off on average (42% of their size), mostly too low. That failed our check, as it did no better between like cases than predicting no change. Against 8 measured barriers for electrons, in stacks with oxidised interfaces, HSE06 was 0.80 eV off on average (25% of their size), mostly too low. That failed our check, as it did no better between like cases than predicting no change. A defect's shift of the barrier had the measured sign in 9 of 9 cases in HSE06, as a median over sites, though 7 of those medians were under 0.1 eV. No formation energy or size of a shift was checked. The cell is neutral, so any charge on the defect comes from the electrodes, whose Fermi level sets it. Every value is for this cell's 9.4 × 10¹³ defects per cm², with no correction to a lone defect. Inside the oxide that density favours smaller charges, lowers a positive defect's levels and raises a negative one's. No value has vibrations or temperature. "], "members": [{"member": "4.2 Å inside the electrode from interface 1, where N60 had six Ti", "note": "In r²SCAN the bonding also changed over 5 Å from the defect (Hf130–O149), which is particular to this model, and the bands' shifts include that dipole.", "HSE06": 2.45, "LAK": 2.54, "r²SCAN": 2.71, "PBEsol": 2.5}, {"member": "in the electrode's outer plane at interface 1, where N107 had five Ti", "HSE06": 2.37, "LAK": 2.69, "r²SCAN": 2.71, "PBEsol": 2.39}], "agreement": {"margin": 0.05, "all methods": {"on_each_member's_sign": {"agree": 2, "disagree": 0}, "on_each_pair's_order": {"agree": 0, "disagree": 1}}, "LAK against HSE06": {"on_each_member's_sign": {"agree": 2, "disagree": 0}, "on_each_pair's_order": {"agree": 0, "disagree": 1}, "mean_difference": 0.205, "mean_absolute_difference_as_percent_of_the_mean_size": 8.5, "mean_absolute_difference_in_changes_between_members_as_percent_of_their_mean_size": 287.5}, "r²SCAN against HSE06": {"on_each_member's_sign": {"agree": 2, "disagree": 0}, "on_each_pair's_order": {"agree": 0, "disagree": 0, "too_close_to_tell": 1}, "mean_difference": 0.3, "mean_absolute_difference_as_percent_of_the_mean_size": 12.4, "mean_absolute_difference_in_changes_between_members_as_percent_of_their_mean_size": 100.0}, "PBEsol against HSE06": {"on_each_member's_sign": {"agree": 2, "disagree": 0}, "on_each_pair's_order": {"agree": 1, "disagree": 0}, "mean_difference": 0.035, "mean_absolute_difference_as_percent_of_the_mean_size": 1.5, "mean_absolute_difference_in_changes_between_members_as_percent_of_their_mean_size": 37.5}}}, {"quantity": "the shift of the electron barrier at the nearer interface, in eV", "methods_and_checks": ["Plane-wave PAW DFT, with waves that fade out about a cutoff of 510 eV and end at 561, a shifted 2×2×1 k-mesh and 0.2 eV of Gaussian smearing, extrapolated to none. The meta-GGA r²SCAN relaxed all the atoms, and so did the screened hybrid HSE06 for a defect that was put over 3.5 Å into the oxide. The other values, with the meta-GGA LAK's and the GGA PBEsol's, are single points on r²SCAN's structures. Each functional's last run had a search for lower electronic states, and a free spin unless a note says otherwise. A hybrid gives the oxide the widest gap of these, and is the least suited to the metal. Against 10 measured barriers for electrons, in stacks with stoichiometric interfaces, HSE06 was 1.34 eV off on average (42% of their size), mostly too low. That failed our check, as it did no better between like cases than predicting no change. Against 8 measured barriers for electrons, in stacks with oxidised interfaces, HSE06 was 0.80 eV off on average (25% of their size), mostly too low. That failed our check, as it did no better between like cases than predicting no change. A defect's shift of the barrier had the measured sign in 9 of 9 cases in HSE06, as a median over sites, though 7 of those medians were under 0.1 eV. No formation energy or size of a shift was checked. The cell is neutral, so any charge on the defect comes from the electrodes, whose Fermi level sets it. Every value is for this cell's 9.4 × 10¹³ defects per cm², with no correction to a lone defect. Inside the oxide that density favours smaller charges, lowers a positive defect's levels and raises a negative one's. No value has vibrations or temperature. "], "members": [{"member": "4.2 Å inside the electrode from interface 1, where N60 had six Ti", "note": "In r²SCAN the bonding also changed over 5 Å from the defect (Hf130–O149), which is particular to this model, and the bands' shifts include that dipole.", "HSE06": 0.15, "LAK": 0.11, "r²SCAN": 0.1, "PBEsol": 0.09}, {"member": "in the electrode's outer plane at interface 1, where N107 had five Ti", "HSE06": 0.12, "LAK": 0.09, "r²SCAN": 0.08, "PBEsol": 0.06}], "agreement": {"margin": 0.02, "all methods": {"on_each_member's_sign": {"agree": 2, "disagree": 0}, "on_each_pair's_order": {"agree": 0, "disagree": 0, "too_close_to_tell": 1}}, "LAK against HSE06": {"on_each_member's_sign": {"agree": 2, "disagree": 0}, "on_each_pair's_order": {"agree": 0, "disagree": 0, "too_close_to_tell": 1}, "mean_difference": -0.035, "mean_absolute_difference_as_percent_of_the_mean_size": 25.9, "mean_absolute_difference_in_changes_between_members_as_percent_of_their_mean_size": 33.3}, "r²SCAN against HSE06": {"on_each_member's_sign": {"agree": 2, "disagree": 0}, "on_each_pair's_order": {"agree": 0, "disagree": 0, "too_close_to_tell": 1}, "mean_difference": -0.045, "mean_absolute_difference_as_percent_of_the_mean_size": 33.3, "mean_absolute_difference_in_changes_between_members_as_percent_of_their_mean_size": 33.3}, "PBEsol against HSE06": {"on_each_member's_sign": {"agree": 2, "disagree": 0}, "on_each_pair's_order": {"agree": 1, "disagree": 0}, "mean_difference": -0.06, "mean_absolute_difference_as_percent_of_the_mean_size": 44.4, "mean_absolute_difference_in_changes_between_members_as_percent_of_their_mean_size": 0.0}}}]}